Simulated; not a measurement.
{"formula": "LiScAs2O7", "space_group": "C2", "property": "Pockels effect", "method": {"name": "r²SCAN perturbation theory for χ⁽²⁾, the Raman tensors, the Born charges and the vibrations at Γ, in a clamped cell at 0 K and at low optical frequency", "program": "The DFT code, with our own scripts for combining those by Veithen, Gonze and Ghosez's formula", "known_error": "In our tests of χ⁽²⁾, from which the electrons' part follows, on 17 crystals with gaps over 1.5 eV in r²SCAN, a main entry was typically 15% from the one measured with infrared light and at worst 3 times it, in NaNO₂, and small entries were far rougher."}, "notes": ["The electrons' response keeps r²SCAN's own gap, which is about 4.6 eV on its k-mesh, though a mesh can miss the band edges. The electrons' part of r doesn't rest on the vibrations, and is given for its own best directions.", "Here x lies along a, and z is normal to a and b.", "The remaining notes are on the crystal's structure and ground state.", "The gap in r²SCAN is typically 20 to 30% too narrow, by our tests."], "structure": {"cell": {"a": 6.794, "b": 8.557, "c": 4.857, "beta": 103.97}, "sites": [["Li", "2a", 0, 0, 0], ["Sc", "2a", 0, 0.3798, 0], ["As", "4c", 0.2161, 0.7141, 0.409], ["O", "2b", 0, 0.7861, 0.5], ["O", "4c", 0.1116, 0.1957, 0.2814], ["O", "4c", 0.1755, 0.5415, 0.2506], ["O", "4c", 0.2475, 0.857, 0.1872]], "relaxed_in": "r²SCAN", "starting_structure": "a calculated one from the Materials Project"}, "values": {"largest_r_pm_per_V": null, "largest_n3r_pm_per_V": null, "largest_n3r_over_the_permittivity_along_the_field_pm_per_V": null, "largest_electrons_part_pm_per_V": 0.64, "refractive_indices_for_light_polarised": {"along b": 1.782, "at θ = 67° from z and φ = 0° from x": 1.791, "at θ = 23° from z and φ = 180° from x": 1.802}}, "ground_state": {"method": "r²SCAN", "program": "dft", "energy_above_hull_meV_per_atom": 0, "magnetic_order": "none"}, "notes_on_the_results": {"notes": ["No r is given. A vibration at Γ is imaginary, at 44i cm⁻¹, so in r²SCAN the crystal would distort, unless zero-point motion or heat holds it. The ions' response is given only at a minimum. That vibration's kinetic energy is 50% Li and 48% O. Moving the atoms along the vibration at 44i cm⁻¹ would lower the space group to P1."]}, "run_times": {"this_property": ["r²SCAN DFPT Raman tensors and χ⁽²⁾ with their ground state (11 atoms, 36 k-points, 80-point k-mesh for the density and further k-points of its own for the field's response): 34 s on 16 vCPUs (AMD EPYC).", "r²SCAN DFPT Γ-point phonons, permittivity and Born charges with their ground state (11 atoms, 75 k-points, further k-points of its own for the field's response): 24 s on 16 vCPUs (AMD EPYC).", "Together these used 15 vCPU-minutes."]}}